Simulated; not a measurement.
{"formula": "TlAcMn2O6", "space_group": "Imm2", "property": "relaxed structure and formation energy", "method": {"name": "r²SCAN+U (U = 1.7 eV on Mn)", "program": "our DFT code", "known_error": "On oxides and halides with a U in our tests, it missed measured formation enthalpies by 0.03 eV per atom and volumes by 1% on average."}, "notes": ["A learned potential took the relaxation's first steps, and DFT finished it. No distortion of lower symmetry was looked for, except any that an order of spins or orbitals brings, so the crystal may be unstable against one.", "The values with spin–orbit coupling rest on a further run, with no atom moved and the spins started along c. All the others leave it out. In our tests on six compounds, our DFT code and VASP differed by 0.01 eV per atom on average in the coupling's effect on the formation energy.", "The hull is built from a list of measured and predicted phases of these elements, in the same method. Most of those were relaxed by a learned potential and then loosely by DFT, which in a few left the potential's cell as it was.", "The energies of the metals with a U, and of O₂, F₂ and Cl₂, each have a shift that is fitted to measured formation enthalpies.", "The states at the Fermi level are averaged over about 0.1 eV.", "A label such as O1 counts that element's sites, in the structure's order.", "The formation energy is relative to hcp Tl, Mn's fitted energy, fcc Ac and O₂'s fitted energy.", "Our list of phases has no other structure of this formula, so none was compared.", "Actinium has no stable isotope, so this crystal is radioactive.", "r²SCAN+U can choose the wrong magnetic order, or give one to a crystal that really has none."], "caution": "Some of these results are doubtful; see the notes after them.", "values": {"formation_energy_eV_per_atom": -2.191, "energy_above_hull_meV_per_atom": 55, "band_gap_eV": 0.0, "states_at_fermi_level_per_eV_per_atom": 0.18, "unenhanced_sommerfeld_coefficient_mJ_per_K2_per_mol_of_atoms": 0.43, "density_g_per_cm3": 8.82, "volume_Å3_per_atom": 12.0, "magnetic_order": "ferromagnetic", "kind_of_order_is_decided_in_this_method": false, "net_moment_μB_per_formula_unit": 7.6, "formation_energy_with_spin_orbit_eV_per_atom": -2.177, "band_gap_with_spin_orbit_eV": 0.0, "states_at_fermi_level_with_spin_orbit_per_eV_per_atom": 0.18, "dimensions_of_bonding": 3, "is_polar": true, "nearest_neighbours_Å": {"Mn–O": 1.96, "Tl–O": 2.31, "Ac–O": 2.47}, "neighbours": {"Tl": "7 O (1 at 2.31, 4 at 2.45 and 2 at 2.81 Å) [4 more O at 3.10 Å]", "Mn": "6 O at 1.96 to 2.04 Å [MnO₆ octahedron, angles 84 to 95°]", "Ac": "12 O at 2.47 to 3.04 Å [distorted AcO₁₂ cuboctahedron]", "O1": "2 Mn at 2.04 Å (150° apart), 1 Tl at 2.31 Å and 2 Ac at 2.84 Å", "O2": "2 Mn at 1.96 Å (163° apart), 2 Ac at 2.47 and 3.04 Å and 2 Tl at 2.81 Å", "O3": "2 Mn at 1.98 and 1.99 Å (161° apart), 1 Tl at 2.45 Å and 2 Ac at 2.63 and 2.94 Å"}, "shortest_distances_of_other_pairs_Å": {"Tl–Mn": 3.32, "Mn–Ac": 3.36, "Tl–Ac": 3.85, "Mn–Mn": 3.88}, "lowest_mixture_of_other_formulas": [{"formula": "AcMn2O5", "space_group": "Pbam", "share_of_atoms": 0.8, "formation_energy_eV_per_atom": -2.601, "structure_is_by_analogy": true}, {"formula": "Tl4O3", "space_group": "P2_1/m", "share_of_atoms": 0.117, "formation_energy_eV_per_atom": -0.791, "structure_is_from": "the Materials Project"}, {"formula": "Tl2O3", "space_group": "Ia-3", "share_of_atoms": 0.083, "formation_energy_eV_per_atom": -0.872, "structure_is_from": "the Materials Project"}], "energy_above_that_mixture_meV_per_atom": 55}, "structure": {"cell": {"a": 5.572, "b": 7.816, "c": 5.512}, "sites": [["Tl", "2a", 0, 0, 0], ["Mn", "4d", 0, 0.2517, 0.4849], ["Ac", "2b", 0, 0.5, 0.9828], ["O", "2a", 0, 0, 0.5804], ["O", "2b", 0, 0.5, 0.4311], ["O", "8e", 0.2381, 0.2106, 0.2228]], "relaxed_in": "r²SCAN+U (U = 1.7 eV on Mn)", "before_relaxation": {"source": "a calculated one from the Alexandria database", "space_group": "Imm2", "cell": {"a": 5.685, "b": 7.964, "c": 5.559}, "sites": [["Tl", "2a", 0, 0, 0], ["Mn", "4d", 0, 0.2528, 0.4768], ["Ac", "2b", 0, 0.5, 0.9713], ["O", "2a", 0, 0, 0.5972], ["O", "2b", 0, 0.5, 0.4105], ["O", "8e", 0.2351, 0.2002, 0.2123]]}}, "notes_on_the_results": {"notes": ["Through its 7 O, Tl shares faces with 2 Ac, edges with 6 Mn and 4 Ac, and corners with 2 Tl and 2 Mn. Through its 6 O, Mn shares faces with 4 Ac, edges with 3 Tl, and corners with 1 Tl and 6 Mn (Mn–O–Mn 150 to 163°). Through its 12 O, Ac shares faces with 2 Tl and 8 Mn, edges with 4 Tl, and corners with 12 Ac.", "Occupations of the d shells' natural orbitals, out of 1 for each spin, with U = 1.7 eV on Mn: Mn, majority 0.99 × 3, 0.73, 0.71 and minority 0.20, 0.19, 0.08 × 3.", "The electrons with a U may settle in several states, and this is the lowest that a search found in this cell.", "Its electrons could fill whole bands, but these overlap the next by at least 1.40 eV.", "The crystal comes out as a metal with its U, which suits insulators: a U favours moments, and an order of charges or orbitals that would open a gap can be missed."]}, "run_times": {"relaxation_and_ground_state": ["The learned potential PET-OMat, first guess at the structure, which DFT may not use (10 atoms): 8 s on 4 vCPUs (AMD EPYC).", "Our DFT code, r²SCAN+U single point, 19 runs (spin-polarised): from 12 s (10 atoms, 48 k-points, light settings) to 4.3 min (10 atoms, 144 k-points, light settings) on 4 vCPUs (Intel Xeon), summing to 19 min.", "Our DFT code, r²SCAN+U single point, 12 runs (spin-polarised): from 14 s (20 atoms, 72 k-points, light settings) to 12 min (40 atoms, 196 k-points) on 16 vCPUs, summing to 27 min.", "Our DFT code, r²SCAN+U search for the lowest filling of the orbitals, 3 runs (spin-polarised, light settings): from 11 s (10 atoms, 3×3×3 k-mesh) to 11 min (40 atoms, 9 k-points) on 4 vCPUs (Intel Xeon), summing to 11 min.", "Our DFT code, r²SCAN+U relaxation, 7 runs (spin-polarised): from 34 s (10 atoms, 144 k-points, 2 steps) to 69 min (40 atoms, 100 k-points, 19 steps) on 16 vCPUs, summing to 3.9 h.", "Our DFT code, r²SCAN+U single point with band energies (10 atoms, 9×9×9 k-mesh, bands at 280 k-points, spin-polarised): 2.1 min on 16 vCPUs (Intel Xeon).", "Our DFT code, r²SCAN+U single point with density of states (10 atoms, 6×6×6 k-mesh, 12×12×12 k-mesh for the density of states, spin-polarised): 22 s on 16 vCPUs (AMD EPYC).", "Our DFT code, r²SCAN+U+SOC single point with density of states (10 atoms, 6×6×6 k-mesh, 12×12×12 k-mesh for the density of states): 5.8 min on 16 vCPUs (Intel Xeon).", "Together these used 74 vCPU-hours."]}}